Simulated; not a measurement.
{"formula": "RbTl3Br8", "space_group": "C2/m", "property": "relaxed structure and formation energy", "method": {"name": "r²SCAN+rVV10", "program": "our DFT code"}, "notes": ["The values with spin–orbit coupling rest on a further run, with no atom moved. All the others leave it out. In our tests on six compounds, our DFT code and VASP differed by 0.01 eV per atom on average in the coupling's effect on the formation energy.", "The hull is built from a list of measured and predicted phases of these elements, in the same method. Most of those were relaxed by a learned potential and then loosely by DFT, which in a few left the potential's cell as it was.", "Without spin–orbit coupling, which lowers free atoms of Tl, Pb, Bi and Po, the cohesive energy is too high.", "A label such as Tl1 counts that element's sites, in the structure's order.", "The formation energy is relative to bcc Rb, hcp Tl and solid Br₂.", "Our list of phases has no other structure of this formula, so none was compared.", "The gap of a halide in r²SCAN+rVV10 is typically 25 to 35% too narrow, by our tests."], "caution": "Some of these results are doubtful; see the notes after them.", "values": {"formation_energy_eV_per_atom": -0.864, "energy_above_hull_meV_per_atom": 36, "cohesive_energy_eV_per_atom": 2.51, "band_gap_eV": 2.05, "gap_is_direct": false, "least_direct_gap_eV": 2.06, "density_g_per_cm3": 4.86, "volume_Å3_per_atom": 38.13, "magnetic_order": "none", "formation_energy_with_spin_orbit_eV_per_atom": -0.842, "band_gap_with_spin_orbit_eV": 2.01, "least_direct_gap_with_spin_orbit_eV": 2.02, "dimensions_of_bonding": 3, "is_polar": false, "nearest_neighbours_Å": {"Tl–Br": 2.58, "Rb–Br": 3.46}, "neighbours": {"Rb": "6 Br (4 at 3.46 and 2 at 3.47 Å)", "Tl1": "6 Br (2 at 3.33 and 4 at 3.36 Å)", "Tl2": "4 Br (2 at 2.58 and 2 at 2.61 Å) [TlBr₄ tetrahedron, angles 105 to 126°]", "Br1": "2 Tl at 2.58 and 3.33 Å (124° apart)", "Br2": "1 Tl at 2.58 Å and 1 Rb at 3.47 Å", "Br3": "2 Tl at 2.61 and 3.36 Å and 1 Rb at 3.46 Å"}, "lowest_mixture_of_other_formulas": [{"formula": "Rb3Tl2Br9", "space_group": "P2_1/c", "share_of_atoms": 0.389, "formation_energy_eV_per_atom": -1.229, "structure_is_by_analogy": true}, {"formula": "TlBr3", "space_group": "C2/m", "share_of_atoms": 0.333, "formation_energy_eV_per_atom": -0.577, "structure_is_by_analogy": true}, {"formula": "Tl2Br3", "space_group": "C2/c", "share_of_atoms": 0.278, "formation_energy_eV_per_atom": -0.826, "structure_is_from": "the Materials Project"}], "energy_above_that_mixture_meV_per_atom": 36}, "structure": {"cell": {"a": 10.537, "b": 7.891, "c": 11.009, "beta": 91.38}, "sites": [["Rb", "2a", 0, 0, 0], ["Tl", "2c", 0, 0, 0.5], ["Tl", "4i", 0.4308, 0, 0.7443], ["Br", "4i", 0.3152, 0, 0.5353], ["Br", "4i", 0.3242, 0, 0.9533], ["Br", "8j", 0.0778, 0.2336, 0.7461]], "relaxed_in": "r²SCAN+rVV10", "before_relaxation": {"source": "a calculated one from the Alexandria database", "space_group": "C2/m", "cell": {"a": 11.534, "b": 8.338, "c": 11.236, "beta": 92.27}, "sites": [["Rb", "2a", 0, 0, 0], ["Tl", "2c", 0, 0, 0.5], ["Tl", "4i", 0.4073, 0, 0.7431], ["Br", "4i", 0.2906, 0, 0.5399], ["Br", "4i", 0.3077, 0, 0.9476], ["Br", "8j", 0.04, 0.2406, 0.7437]]}}, "notes_on_the_results": {"notes": ["DFT reaches this structure both by itself and after a learned potential has taken the relaxation's first steps. No distortion of lower symmetry was looked for, except any that an order of spins or orbitals brings, so the crystal may be unstable against one.", "The crystal's relaxation moved far from the starting structure.", "Through its 6 Br, Tl1 shares corners with 6 Tl (Tl–Br–Tl 108 to 124°). Through its 4 Br, Tl2 shares corners with 3 Tl (Tl–Br–Tl 108 to 124°). That count leaves out Rb.", "No moments survive from a start with parallel spins.", "The band gap is indirect, from the zone-boundary point k = (0, 0, 0.5) to a point near k = (0.2, 0, 0.22). At their nearest, the two edges' k-points lie 0.20 Å⁻¹ apart. The least direct gap lies at a point near k = (0.17, 0, 0.33). Here k is in the reciprocal axes of the conventional cell."], "on_the_method": {"known_error": "On compounds with a large volume per atom in our tests, it missed measured formation enthalpies by 0.06 eV per atom and volumes by 1.7% on average. Its competing phases and elements may have used any of our builds. Put on one zero, their energies agreed within 0.13 meV per atom in nine of ten, but about one magnetic run in fifty ended in another state."}}, "run_times": {"relaxation_and_ground_state": ["The learned potential PET-MAD, first guess at the structure, which DFT may not use (12 atoms): 17 s on 4 vCPUs (AMD EPYC).", "Our DFT code, r²SCAN+rVV10 single point, 3 runs (12 atoms): from 22 s (16 k-points) to 33 s (18 k-points, spin-polarised) on 4 vCPUs (Intel Xeon), summing to 81 s.", "Our DFT code, r²SCAN+rVV10 relaxation, 4 runs (12 atoms): from 6 s (96 k-points, 2 steps) to 11 s (16 k-points, 7 steps) on 16 vCPUs (AMD EPYC), summing to 35 s.", "Our DFT code, r²SCAN+rVV10 single point with band energies (12 atoms, 18 k-points, bands at 43 k-points): 14 s on 16 vCPUs (AMD EPYC).", "Our DFT code, r²SCAN+rVV10 single point with band energies (12 atoms, 18 k-points, bands at 16 k-points): 17 s on 4 vCPUs (Intel Xeon).", "Our DFT code, r²SCAN+rVV10+SOC single point with band energies (12 atoms, 16 k-points, bands at 13 k-points): 13 s on 16 vCPUs (AMD EPYC).", "Together these used 24 vCPU-minutes."]}}